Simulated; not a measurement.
{"formula": "K7TaAs4", "space_group": "Pmn2_1", "property": "orbital make-up of the electronic states", "method": {"name": "r²SCAN+rVV10, with Löwdin's projections of the states", "program": "our DFT code", "known_error": "In our tests on 61 crystals, our DFT code and VASP agreed within 0.05 eV on a centre and 1 point on a share nine times in ten, but another choice of orbitals often changes a share by 10 to 60% of itself, and typically moves a centre by 0.1 eV, or by 0.3 for an early metal's d and 0.7 for a metal's p."}, "notes": ["Our DFT code projects the states on free atoms' orbitals, made orthogonal by Löwdin's method, and our own script averages over energy, so counts and shares are approximate.", "A shell's centre is the mean energy of the middle 80% of its filled states, over all its element's atoms, and its marks are the means around their 10% and 90% points. Its count includes its share of the bonds, so a formally empty shell has one too.", "Energies are from the valence-band top, and states are counted down to −17 eV. A shell may have gaps between its marks, so its centre is a mean and needn't be a level. Weight in a distant band can pull a mark far out, and the centre too.", "The shares of the highest filled and the lowest empty state are means over any states that are degenerate with them. Those within 0.3 eV can differ, since a flatter band nearby can outweigh that state.", "These states are calculated without spin–orbit coupling, which would split Ta 5d.", "The remaining notes are on the crystal's structure and ground state.", "The gap in r²SCAN+rVV10 is typically 20 to 30% too narrow, by our tests."], "caution": "Some of these results are doubtful; see the notes after them.", "structure": {"cell": {"a": 10.118, "b": 9.11, "c": 8.223}, "sites": [["K", "2a", 0, 0.0415, 0], ["K", "2a", 0, 0.3426, 0.2046], ["K", "2a", 0, 0.9104, 0.4722], ["K", "4b", 0.2088, 0.5351, 0.4918], ["K", "4b", 0.2145, 0.167, 0.6618], ["Ta", "2a", 0, 0.6782, 0.8678], ["As", "2a", 0, 0.4136, 0.7888], ["As", "2a", 0, 0.6857, 0.1687], ["As", "4b", 0.2051, 0.8107, 0.7717]], "relaxed_in": "r²SCAN+rVV10", "starting_structure": "a measured one from the Crystallography Open Database"}, "values": {"filled_shells": {"K 3p": {"electrons_per_atom": 6.0, "centre_eV": -14.57, "lower_mark_eV": -15.1, "upper_mark_eV": -14.2}, "Ta 5d": {"electrons_per_atom": 3.8, "centre_eV": null, "lower_mark_eV": null, "upper_mark_eV": -1.3}, "As 4s": {"electrons_per_atom": 1.7, "centre_eV": -9.23, "lower_mark_eV": -9.7, "upper_mark_eV": -8.8}, "As 4p": {"electrons_per_atom": 4.5, "centre_eV": -1.09, "lower_mark_eV": -2.2, "upper_mark_eV": -0.1}}, "shares_within_0.3_eV_of_the_valence_band_top_percent": {"As 4p": 91, "Ta 5d": 1, "the rest": 8}, "shares_within_0.3_eV_of_the_conduction_band_bottom_percent": {"Ta 5d": 37, "As 4s": 8, "As 4p": 7, "the rest": 48}, "shares_of_the_highest_filled_state_percent": {"As 4p": 95, "the rest": 5}, "shares_of_the_lowest_empty_state_percent": {"As 4s": 22, "As 4p": 4, "Ta 5d": 4, "the rest": 70}}, "ground_state": {"method": "r²SCAN+rVV10", "program": "our DFT code", "energy_above_hull_meV_per_atom": 0, "magnetic_order": "none"}, "notes_on_the_results": {"notes": ["Part of Ta 5d lies far down, among the s bands, which pull its lower mark down to −5.5 eV, and can pull its centre too, which comes out at −1.63 eV, so neither is given as a value.", "The highest energy at which K 3p holds most of the states is −14.11 eV, and the next band begins 4.25 eV above that.", "The rest of the states lies in shells that aren't named, such as most elements' outer s, or in no orbital, as between the atoms. At the conduction-band bottom it is so large that the named shells are a poor description. Most metals' empty p shells aren't projected on, so their neighbours' counts and shares take in part of that weight."]}, "run_times": {"this_property": ["Our DFT code, r²SCAN+rVV10 single point with density of states (24 atoms, 3×3×3 k-mesh, 252-point k-mesh for the density of states): 2.8 min on 16 vCPUs (AMD EPYC)."]}}